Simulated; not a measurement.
{"formula": "Y2PtGa10", "space_group": "I4/mmm", "property": "optical response and colour of a metal", "method": {"name": "r²SCAN", "program": "dft", "known_error": "In our tests on 21 metals, its reflectance near 633 nm missed the measured one by 4 percentage points in the median, but by 19 to 28 in copper, TiN and AuAl₂, and in an earlier test by 38 in VN."}, "notes": ["The spectrum is that of independent particles, without local fields or spin–orbit coupling. The free electrons' damping isn't calculated, but taken as 0.1 eV. The transitions between bands are smeared by 0.1 eV, and their lifetimes, which would smooth peaks and dips, are left out.", "A reflectance is a flat surface's at normal incidence, and the colour is that of its mirror reflection in daylight. They and ε are means over polarisations. The film is free-standing and has that mean ε, and the sunlight is AM1.5G. The sphere is far smaller than the wavelength, and a value for a range is a mean over photon energy.", "The lowest plasmon is taken as the first energy at which ε₁ rises through zero with an ε₂ under 2, or under 5 if that zero is sharp. The strongest peak of energy loss can lie far higher. Over 8 eV ε₁ often grazes zero, so the plasmon can be many eV wide, and another zero could have counted. Its energy hasn't been tested against measurement."], "values": {"unscreened_plasma_energy_of_free_electrons_eV": 3.8, "least_unscreened_plasma_energy_over_polarisations_eV": 1.87, "polarisation_of_plasmon_and_onset": "across c", "lowest_plasmon_eV": 14.3, "interband_onset_eV": null, "reflectance_percent": {"450 nm": 62, "550 nm": 63, "633 nm": 63, "650 nm": 63}, "permittivity_at_633_nm": {"ε1": -2.1, "ε2": 33}, "interband_ε2": {"0.5 eV": 86, "0.75 eV": 57, "1 eV": 37, "1.25 eV": 30, "1.5 eV": 33, "2 eV": 32, "3 eV": 20, "5 eV": 6.9}, "plasmonic_quality_−ε1/ε2_at_633_nm": 0.06, "colour_CIELAB": {"L*": 83, "a*": -1, "b*": 1, "C*": 1}, "sunlight_absorbed_by_an_opaque_piece_percent": 36, "daylight_through_a_10_nm_film_percent": 13, "width_of_hyperbolic_range_eV": 0.0, "absorption_of_a_small_sphere_in_water_um2_per_um3": {"400 to 700 nm": 10, "700 to 1350 nm": 3.6}, "mean_interband_ε2_from_800_to_2500_nm": 45}, "structure": {"cell": {"a": 4.319, "c": 26.267}, "sites": [["Y", "4e", 0, 0, 0.1398], ["Pt", "2a", 0, 0, 0], ["Ga", "4d", 0, 0.5, 0.25], ["Ga", "4e", 0, 0, 0.3032], ["Ga", "4e", 0, 0, 0.3939], ["Ga", "8g", 0, 0.5, 0.0519]], "relaxed_in": "r²SCAN", "starting_structure": "a guess, made by putting other elements into a known structure and scaling its cell"}, "ground_state": {"method": "r²SCAN", "program": "dft", "energy_above_hull_meV_per_atom": 33, "magnetic_order": "none"}, "notes_on_the_results": {"notes": ["The free electrons' plasma energy is 3.80 eV (4.5 across c and 1.9 along c). The plasmon is given for light polarised across c, where the crystal conducts best. With the transitions between bands, the lowest plasmon lies at 14.30 eV, where that polarisation's ε₁ rises through zero and ε₂, with the free electrons' part, is 0.28.", "For light polarised across c, the ε₂ of the transitions between bands is already over 1 at 0.3 eV, the lowest energy that is looked at, so no onset is given. A clear window, in which it stays under 1 just above the plasmon, is looked for only where the plasmon lies under 5 eV.", "At 633 nm, by axis, ε is −5.6 + 30i across c and 4.8 + 40i along c.", "The absorption of a small sphere of it in water has no strong, clear peak between 0.5 and 5 eV, but rises to 68 μm² per μm³ by 5 eV. The sphere's plasmon needs ε₁ near −3.5 and a small ε₂.", "From 0.3 eV, the lowest energy that is looked at, to 2.24 eV, ε₁ is negative for one polarisation and positive for another. But to count as hyperbolic it has to be larger in size than ε₂ in both, and no such range is 0.05 eV wide. Within that stretch it comes nearest at 0.91 eV, where ε is −29 + 51i across c and 17 + 29i along c."]}, "run_times": {"this_property": ["r²SCAN single point with independent-particle optics (13 atoms, 256 k-points, 128-point k-mesh for the optics, 174 bands, k·p interpolation between the k-points): 1.9 min on 4 vCPUs (Intel Xeon)."]}}